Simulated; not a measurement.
{"formula": "Tl2Ra2Ca3Cu4O12", "space_group": "I4/mmm", "property": "Bader charges", "method": {"name": "r²SCAN+U (U = 3 eV on Cu), with Bader's analysis of the density", "program": "our DFT code", "known_error": "In our tests on over 100 crystals, our DFT code's and VASP's mean charges of an element differed by 0.01 e in the median, and by about 0.3 e at most, in perchlorates, where our DFT code's match a calculation with all the electrons."}, "notes": ["Sites are numbered by element in the order of the structure's list, and are given only where an element's atoms differ by 0.05 e or more.", "A Bader charge is not an oxidation state: in a salt it's usually smaller, and in an alloy it also counts how the atoms share the space.", "Our own script averages the atoms' charges, and gives any maximum of the density on a bond between two like atoms of a non-metal or metalloid to those atoms.", "The values leave out spin–orbit coupling.", "The remaining notes are on the crystal's structure and ground state.", "Nearly all the compounds of Ra from which the hull is built are copies of like elements' compounds, so a missing competing phase is likelier than usual.", "The ground state's band edges weren't searched for again with spin–orbit coupling, so its gap with that may be too wide. The ground state's two gaps alone don't show whether spin–orbit coupling has inverted the bands.", "In our tests on ten oxides and oxychlorides of divalent Cu, the gap in r²SCAN with a U missed measured ones by 0.4 eV on average, and was from 1.0 too narrow to 0.4 too wide.", "r²SCAN+U can choose the wrong magnetic order, or give one to a crystal that really has none.", "Where Cu is beyond divalent, the gap and the moments can be false: r²SCAN with a U gave both to LaCuO₃, whose films are paramagnetic metals (Wang et al., arXiv:2504.07369, 2025)."], "structure": {"cell": {"a": 3.869, "c": 43.319}, "sites": [["Tl", "4e", 0, 0, 0.2762], ["Ra", "4e", 0, 0, 0.1551], ["Ca", "2a", 0, 0, 0], ["Ca", "4e", 0, 0, 0.0729], ["Cu", "4e", 0, 0, 0.393], ["Cu", "4e", 0, 0, 0.4636], ["O", "4e", 0, 0, 0.2293], ["O", "4e", 0, 0, 0.322], ["O", "8g", 0, 0.5, 0.0363], ["O", "8g", 0, 0.5, 0.1084]], "relaxed_in": "r²SCAN+U (U = 3 eV on Cu)", "starting_structure": "a guess, made by putting other elements into another crystal's structure, with its cell estimated from like compounds, by learned potentials and a fit to DFT's volumes"}, "values": {"mean_charges_e": {"Tl": 1.42, "Ra": 1.6, "Ca": 1.58, "Cu": 1.03, "O": -1.24}, "charges_of_unlike_sites_e": {"O1": -1.11, "O2": -1.16, "O3": -1.3, "O4": -1.29}, "mean_basin_volumes_Å3": {"Tl": 19.1, "Ra": 25.4, "Ca": 11.1, "Cu": 10.9, "O": 13.2}}, "ground_state": {"method": "r²SCAN+U", "program": "our DFT code", "energy_above_hull_meV_per_atom": 16, "magnetic_order": "antiferromagnetic"}, "notes_on_the_results": {"notes": ["The remaining notes are on the crystal's structure and ground state.", "One compound that might be among its lowest competing phases, Tl₇Ra₈Ca₈Cu₁₂O₃₉ (structure by analogy, space group I4/mmm, with 74 atoms in its primitive cell), went uncalculated, so the energy above the hull may be too low."]}, "run_times": {"this_property": ["Our DFT code, r²SCAN+U single point with Bader charges (46 atoms, 160 k-points, spin-polarised): 9.5 min on 16 vCPUs (Intel Xeon)."]}}